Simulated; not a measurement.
{"material": "amorphous Zn₆₆Si₂₆W₈ oxide", "nominal_atomic_percent": {"O": 58.68, "Si": 10.74, "W": 3.31, "Zn": 27.27}, "how_its_cells_were_made": "The learned potential PET-MAD-S 1.6 cooled 6 melts of about 100 atoms (starting temperature 3100 to 4100 K) at 68 to 90 K/ps, with its pressure corrected to DFT's, to 45% of their starting temperature, and then to 300 K in a few ps. VASP, in r²SCAN+rVV10 without spin, then relaxed each glass's atoms and volume at 0 K. Springs kept the hot anions from pairing. So fast a quench leaves more disorder than a real glass has, and the composition may really crystallise or unmix.", "cell": "Number 3 of 6. One cell's values scatter about the glass's.", "atoms_in_the_cell": {"O": 58, "Si": 11, "W": 3, "Zn": 27}, "structure": {"method": "A learned potential's quench, last relaxed in r²SCAN+rVV10 by our DFT code.", "cubic_cell_side_angstrom": 10.921, "positions_angstrom": {"O": [[5.91, 6.84, 6.05], [7.3, 9.41, 8.34], [6.99, 2.37, 9.07], [10.63, 7.76, 2.13], [3.29, 0.22, 6.03], [10.56, 7.86, 5.01], [0.14, 7.18, 8.12], [0.95, 4.54, 3.74], [1.46, 3.17, 6.02], [7.91, 0.7, 2.82], [3.29, 4.82, 4.93], [6.8, 5.81, 9.05], [3.0, 1.64, 2.37], [4.51, 8.79, 8.39], [0.96, 8.85, 9.96], [6.49, 4.54, 5.0], [4.92, 3.54, 10.61], [8.72, 7.39, 6.81], [5.01, 2.75, 7.2], [9.05, 4.5, 10.47], [7.14, 8.89, 2.14], [10.31, 0.56, 5.07], [2.4, 6.41, 2.1], [0.96, 10.0, 6.56], [4.54, 3.93, 2.31], [8.53, 4.56, 7.17], [9.41, 10.44, 7.3], [2.46, 2.55, 8.4], [9.43, 8.03, 9.91], [4.84, 2.16, 4.23], [1.93, 9.94, 4.05], [0.98, 5.67, 6.12], [10.6, 2.08, 2.33], [3.23, 5.72, 9.51], [1.68, 3.79, 0.26], [9.0, 2.63, 4.37], [3.01, 10.88, 9.33], [5.0, 10.27, 3.23], [5.91, 10.78, 10.73], [10.23, 10.36, 2.71], [8.04, 6.66, 4.41], [5.53, 6.59, 3.44], [0.99, 0.7, 0.23], [5.88, 9.82, 5.77], [2.96, 9.72, 0.99], [0.5, 6.29, 10.65], [7.06, 4.13, 1.25], [5.45, 0.45, 8.23], [7.27, 1.53, 6.51], [0.22, 3.94, 8.34], [8.31, 9.24, 4.86], [9.69, 4.87, 2.05], [0.25, 1.43, 7.48], [7.99, 6.54, 1.02], [2.85, 8.42, 6.0], [6.11, 8.17, 10.42], [5.13, 5.93, 0.74], [5.58, 1.68, 1.65]], "Si": [[8.96, 7.81, 5.24], [2.31, 9.92, 5.64], [0.05, 7.49, 9.72], [10.68, 0.19, 6.59], [6.23, 1.81, 7.73], [4.48, 2.29, 2.66], [5.46, 4.37, 0.99], [1.09, 2.82, 7.58], [1.69, 4.57, 5.19], [8.47, 4.97, 1.02], [6.48, 6.13, 4.68]], "W": [[1.95, 10.27, 10.58], [9.57, 0.96, 3.36], [5.83, 9.59, 9.29]], "Zn": [[10.17, 3.78, 3.52], [3.72, 5.72, 3.21], [8.89, 8.22, 1.97], [4.97, 0.39, 4.95], [0.4, 8.9, 3.46], [7.29, 6.12, 7.22], [3.19, 10.58, 2.73], [5.89, 1.82, 10.63], [9.25, 8.74, 8.1], [0.09, 4.35, 10.27], [10.33, 5.41, 7.28], [0.5, 6.05, 2.32], [7.64, 10.46, 6.37], [7.79, 7.09, 10.09], [6.13, 7.32, 1.61], [5.01, 6.13, 9.6], [3.09, 3.78, 9.75], [6.51, 9.19, 3.99], [2.48, 5.98, 0.3], [1.43, 2.32, 1.42], [7.92, 3.3, 5.75], [6.34, 10.76, 1.82], [7.93, 4.04, 8.97], [4.76, 8.38, 6.46], [4.76, 3.66, 5.51], [3.57, 1.11, 7.74], [1.12, 7.56, 6.42]]}}, "density": {"method": "The volume that VASP's r²SCAN+rVV10 gave after the learned potential's quench.", "known_error": "It was 4% from the measured density (root mean square) in 45 oxide glasses and dense films.", "g_per_cm3": 4.53}, "thermal_conductivity": {"method": "Calculated by the harmonic theory of Allen and Feldman, in r²SCAN+rVV10 without spin, by our plane-wave PAW DFT code. That relaxed the cell's atoms again at its volume, to 0.003 eV/Å, and found its force constants by perturbation theory, at 500 eV and Γ. They were interpolated to 4×4×4 wavevectors, with the long-ranged forces of the Born charges. A mode's diffusivity sums its couplings to the others by the heat flux, and we gave that sum's delta function a Gaussian's standard deviation of 1.1 meV, which is four spacings of the lower half of the modes. The modes have Bose–Einstein statistics, and the structure is frozen at every temperature. Anharmonicity, the long free paths of sound waves, any electrons' heat and a film's interfaces are left out.", "known_error": "It usually reads low, and it failed its check on films. For about 55 bulk oxide glasses at room temperature, it gave a median 0.8 of the measured value, and 0.65 to 1.1 for eight in ten. About a quarter of those were measured as diffusivities, which we multiplied by our own heat capacities. For 19 oxide and nitride films the median was 0.8 too, but that range was 0.5 to 1.6, and it predicted the changes between one laboratory's films no better than assuming none. In–Zn and In–Ga–Zn oxides read 0.45 to 0.75, and no oxide of Hf or Zr could be checked. Other temperatures are nearly unchecked, and the cold values can be much lower still, as Si₃N₄'s was at 100 K.", "at_300_k_w_per_m_k": 0.614, "along_x_y_and_z_at_300_k_w_per_m_k": [0.649, 0.617, 0.575], "by_temperature_w_per_m_k": {"100 K": 0.384, "150 K": 0.479, "200 K": 0.54, "250 K": 0.582, "300 K": 0.614, "400 K": 0.656, "500 K": 0.682, "600 K": 0.698}}, "dielectric_response": {"method": "Perturbation theory in r²SCAN+rVV10 by our DFT code, on a shifted 2×2×2 mesh, with the ions' part from the harmonic modes at Γ. One soft mode can dominate that part in a cell.", "known_error": "These weren't themselves checked against measurements. In 356 oxide cells both constants were a median 2% above those of a method in VASP, whose static constant erred by about 25% against measured oxides. That one was 1.6 to 1.8 times too high for five of nine films with much La or Zr, and only 0.4 to 0.6 of the four highest measured constants, those of Nb₂O₅, SrTa₂O₆, LaLuO₃ and a bismuth borate.", "electronic_dielectric_constant": 3.18, "static_dielectric_constant": 9.6, "mean_born_charges_e": {"O": -1.83, "Si": 3.23, "W": 4.73, "Zn": 2.1}}, "run_times": ["r²SCAN+rVV10 relaxation, perturbation theory with a field and Allen–Feldman sums in our DFT code (99 atoms): 486 s on 16 vCPUs (AMD EPYC)."]}